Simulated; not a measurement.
{"formula": "La12Co6Zn", "space_group": "Im-3", "property": "magnetic ordering temperature, exchange couplings and magnons", "method": {"name": "r²SCAN linear response, with a classical Monte Carlo", "program": "The DFT code and UppASD 6.0.2"}, "notes": ["The spins are turned slightly, with all the electrons free to relax, and the energy is mapped on E = −Σ J e·e over pairs of unit vectors, so a positive J favours parallel spins.", "The model leaves out anisotropy, which can hold a collinear order against a small gain.", "The Curie–Weiss temperature is much rougher than an ordering temperature, and can have the wrong sign where couplings compete.", "A coupling's neighbours are the number of such pairs that an atom of its first site has, on average.", "The remaining notes are on the crystal's structure and ground state.", "r²SCAN puts the magnetic metals Cr, Fe and Co too low in energy beside many of their compounds, so one that has been made can seem unstable, most of all where that element is among its competing phases.", "r²SCAN can give a metal moments that are too large, or that the real one lacks, and can choose the wrong order."], "caution": "Some of these results are doubtful; see the notes after them.", "values": {"curie_temperature_K": null, "mean_field_temperature_K": null, "curie_weiss_temperature_K": 198, "model_keeps_the_order": false, "magnon_bandwidth_meV": null, "mean_spins_with_what_they_induce_μB": {"Co": 0.7}, "chief_couplings": [{"pair": "Co–Co", "distance_Å": 2.27, "neighbours": 1, "spins": "parallel", "J_meV": 78.7}, {"pair": "Co–Co", "distance_Å": 4.09, "neighbours": 4, "spins": "67% opposed", "J_meV": -3.6}, {"pair": "Co–Co", "distance_Å": 6.31, "neighbours": 4, "spins": "67% opposed", "J_meV": 2.6}, {"pair": "Co–Co", "distance_Å": 6.52, "neighbours": 8, "spins": "67% opposed", "J_meV": -2.1}, {"pair": "Co–Co", "distance_Å": 8.09, "neighbours": 8, "spins": "67% opposed", "J_meV": -0.8}, {"pair": "Co–Co", "distance_Å": 10.14, "neighbours": 6, "spins": "parallel", "J_meV": {"from": -2.3, "to": 0.0}}]}, "structure": {"cell": {"a": 10.138}, "sites": [["La", "24g", 0, 0.192, 0.3089], ["Co", "12e", 0.1119, 0, 0.5], ["Zn", "2a", 0, 0, 0]], "relaxed_in": "r²SCAN", "starting_structure": "a calculated one from the Alexandria database"}, "ground_state": {"method": "r²SCAN", "program": "dft", "energy_above_hull_meV_per_atom": 72, "magnetic_order": "ferrimagnetic"}, "notes_on_the_results": {"notes": ["In this calculation it is a metal. The moment on La (0.16 μB) counts as induced, and not as a spin. Induced moments are by Hirshfeld's partitioning. The spins of some of Co are given the atoms' own moments, by Hirshfeld's partitioning, since the DFT code's figure for the moment that turns with each is much smaller, or of the other sign. The magnons depend on that choice, and are rough.", "All of one atom's couplings add up to: Co +85.8 meV. In such a sum each counts as positive where it favours this order. The model fades them out between 12 and 24 Å, and each sum is of the faded ones, though the chief couplings are given whole. Pairs that the crystal's symmetry relates have different couplings in this order, which no Heisenberg model on a rigid lattice would give. The couplings are therefore averaged, and then add up to: Co +82.4 meV. In the model, parallel spins lie 17 meV per spin above this order, with the structure held.", "Cooled in UppASD, the model ends in a spiral or canted state, 5.2 meV per spin below this order. That gain is 11.2% of the cooled state's energy. In that state the Co–Co pairs at 6.52 Å that are opposed in this order have a mean cosine of 0.00, and the Co–Co pairs at 10.14 Å that are parallel in this order have a mean cosine of −1.00. That is for the averaged couplings. With those that were calculated, a small turn lowers this order's energy markedly, so a canted state or another order may lie lower.", "In a classical Monte Carlo (UppASD) the cooled state orders at 59 K, against 359 K in mean field. Since that state isn't the collinear order that was calculated, neither of its temperatures is given as a value. Couplings from small turns may not hold so far from the calculated order, so they suggest only that turning some spins would lower it. Moments this small change their size as they turn, which the model leaves out, so the temperatures may be wrong by a factor of two or more. In a ferrimagnet the Curie–Weiss temperature describes only the susceptibility far above the transition, and says little about the transition itself.", "The response is on a k-mesh of 216 points, with a smearing of 0.1 eV.", "A metal's distant couplings converge slowly. In our test on 142 metals of up to 16 atoms, by the force theorem, a k-mesh 1.5 times as fine, with the couplings faded out by 36 Å, changed the mean-field temperature by a median 1%. It changed those stiffnesses and magnon speeds that we would give as values by a median 3%, and one in ten by over 14%, and it reversed the order's stability against small turns in 9 of the metals.", "The remaining notes are on the crystal's structure and ground state.", "A non-collinear magnetic order, of which none was calculated, is likely to be lower."]}, "run_times": {"this_property": ["r²SCAN single point (19 atoms, 3×3×3 k-mesh, spin-polarised, light settings): 37 s on 4 vCPUs (AMD EPYC).", "r²SCAN single point with exchange couplings (19 atoms, 6×6×6 k-mesh, spin-polarised): 29 min on 16 vCPUs (Intel Xeon).", "UppASD, classical Heisenberg Monte Carlo temperature scan with the model's ground state (6 spins and 1,983 couplings per cell, supercells of some thousands of spins): 11 min on 2 vCPUs (Intel Xeon).", "Together these used 8.1 vCPU-hours."]}}